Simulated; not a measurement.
{"formula": "Au2(SeO3)2(SeO4)", "space_group": "Cmc2_1", "property": "point defect", "of": {"defect": "interstitial Li"}, "method": {"name": "DD-RSH-CAM supercell at one k-point, with the atoms held where r²SCAN+rVV10 left them after a search in PBEsol, and corrected for its size", "program": "VASP 6.6.1, with our DFT code for the band gap and the permittivities, and pydefect 0.10.1 for the correction", "known_error": "This sort of defect wasn't checked systematically, but donors' levels deeper than 0.1 eV were 0.4 eV from measured ones on average, and anion vacancies' 0.2 eV."}, "notes": ["Charges from +1 to −1 were calculated, in a supercell of 90 atoms whose images lie 10.4 Å apart. There, at one mean-value k-point, away from Γ, VASP relaxed six defect structures with PBEsol, and then, with r²SCAN+rVV10, the best at each charge that the defect held. A relaxation stops, often at its first step in the second functional, once it is predicted to gain under 4 meV more in the first or 8 meV in the second, and that gain is counted. One that runs out of steps may have up to 50 meV left. The size correction (after Kumagai and Oba) uses a static permittivity of 4.3 to 8.4 by axis.", "Only its likeliest places were calculated, so a lower one may have been missed. Only the nearest neighbours are listed, so longer bonds may be left out.", "The remaining notes are on the crystal's structure and ground state.", "In our tests on compounds of Rh, Ir, Pd, Pt or Au with oxygen or a halogen, the gap in r²SCAN+rVV10 was typically 30 to 50% narrower than HSE06's, which may itself be too wide."], "caution": "Some of these results are doubtful; see the notes after them.", "values": {"host_band_gap_eV": 3.99, "stable_charges": [1, 0], "further_charges_may_be_stable": true, "transition_levels": [{"charges": "+1/0", "above_valence_band_eV": 3.01, "below_conduction_band_eV": 0.97}]}, "structure": {"cell": {"a": 16.738, "b": 6.293, "c": 8.269}, "sites": [["Au", "8b", 0.1597, 0.0324, 0], ["Se", "4a", 0, 0.1351, 0.6558], ["Se", "8b", 0.1605, 0.4587, 0.3785], ["O", "4a", 0, 0.2349, 0.476], ["O", "4a", 0, 0.2897, 0.8111], ["O", "8b", 0.0793, 0.0362, 0.1783], ["O", "8b", 0.1533, 0.3461, 0.0219], ["O", "8b", 0.1698, 0.2776, 0.535], ["O", "8b", 0.2402, 0.0287, 0.8212]], "relaxed_in": "r²SCAN+rVV10", "starting_structure": "a measured one from the Crystallography Open Database"}, "ground_state": {"method": "r²SCAN+rVV10", "program": "our DFT code", "energy_above_hull_meV_per_atom": 8, "magnetic_order": "none"}, "notes_on_the_results": {"notes": ["VASP then ran DD-RSH-CAM on two of the defect's structures and on the perfect cell, with the atoms held. Those are the states that were stable in r²SCAN or might become so, and the hybrid hasn't tested any other charge. The valence-band top is the perfect cell's highest level, moved by r²SCAN's step from its k-point to the true top, and the gap of 4.0 eV is DD-RSH-CAM's by our DFT code. These values leave out spin–orbit coupling, which widens the ground state's gap by 0.08 eV. DD-RSH-CAM's share of exact exchange falls from 100% at short range to 23% at long range, which is the inverse of the crystal's electronic permittivity, and is half way between at 0.4 Å. Where a band edge is made of d levels whose shell isn't full, DD-RSH-CAM's gap can be far too wide: by 1 to 3 eV in the monoxides from MnO to NiO (Liu et al., 2020, J. Phys.: Condens. Matter 32, 015502). In our tests it is 0.7 eV too wide in TiO₂, whose shell is empty, and in LiCoO₂, whose cobalt has no moment, it is 6.5 eV where HSE06 gives 4.2.", "As the Fermi level rises through the gap, the defect's charge goes from +1 to 0. (+1/0) lies 3.01 eV above the valence-band top and 0.97 eV below the conduction-band bottom. No negative state was found to be stable in the gap (but no starting structure put a second electron into the first one's distortion).", "Counting from the valence-band top, the study from r²SCAN+rVV10's energies, in HSE06's gap of 2.7 eV, has (+1/0) at 2.19 eV. That puts (+1/0) 0.48 eV below HSE06's conduction-band bottom. That study's energy at a charge of 0 isn't plain r²SCAN's, whose self-interaction tends to spread a carrier. The trapped electron's energy is taken from its orbital, as calculated in the same structure without that carrier. Not all of that study's levels are settled.", "At a charge of +1, it has 4 O at 2.05 to 2.28 Å, and one O atom has moved 0.8 Å towards it. At a charge of 0, with one unpaired electron and 58% of the atoms' spin on one Au, it has 5 O at 2.13 to 2.40 Å, and one O atom has moved 0.9 Å towards it.", "At a charge of 0, DD-RSH-CAM leaves a force of 0.9 eV/Å, net of any in the perfect cell, on an atom, so that state might gain up to some tenths of an eV by relaxing. With self-interaction taken out, the study in r²SCAN traps an electron 0.48 eV from the conduction-band bottom, at a charge of 0. Methods can differ by half an eV or more on such a carrier, even on one structure."]}, "run_times": {"this_property": ["Our DFT code, r²SCAN DFPT permittivity and Born charges with their ground state (30 atoms, 48 k-points, further k-points of its own for the field's response): 4.3 min on 16 vCPUs (AMD EPYC).", "Our DFT code, RPA@r²SCAN dielectric matrix at one q-point with its ground state (30 atoms, 3 k-points, 1,817 empty bands, 150 eV screening cutoff): 81 s on 16 vCPUs (AMD EPYC).", "Our DFT code, DD-RSH-CAM single point (30 atoms, 48 k-points): 3.3 min on 32 vCPUs (AMD EPYC).", "Our DFT code, r²SCAN single point (30 atoms, 24 k-points): 29 s on 4 vCPUs (AMD EPYC).", "Our DFT code, r²SCAN single point (30 atoms, 96 k-points): 18 s on 16 vCPUs (AMD EPYC).", "Our DFT code, r²SCAN single point with band energies (30 atoms, 24 k-points, bands at 49 k-points): 26 s on 16 vCPUs (AMD EPYC).", "Our DFT code, r²SCAN single point with band energies, 2 runs (30 atoms): 30 s (24 k-points, bands at 8 k-points) and 31 s (48 k-points, bands at 4 k-points) on 4 vCPUs.", "Our DFT code, HSE06 single point (30 atoms, 48 k-points): 2.3 min on 32 vCPUs (AMD EPYC).", "Our DFT code, r²SCAN DFPT Γ-point phonons, permittivity and Born charges with their ground state (30 atoms, 48 k-points, further k-points of its own for the field's response): 12 s on one H100 GPU.", "pydefect, finite-size charge corrections, 10 runs: 2 to 3 s each on 4 vCPUs, summing to 23 s.", "Its runs, timed or not, include those on the perfect crystal, and the semilocal search for the defect's structures."]}}